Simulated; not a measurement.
{"formula": "Ag2Ga4Al3", "space_group": "P-1", "property": "plasma frequency and Fermi velocity", "method": {"name": "r²SCAN", "program": "The DFT code and BoltzTraP2 26.3.1", "known_error": "In our tests on 28 metals, its plasma frequencies missed the measured ones by 13% in the median and were mostly too high, most of all in the magnets Fe and FeSn, at 1.7 and 2.6 times the measured."}, "notes": ["The sums over the Fermi surface are at 300 K, without spin–orbit coupling. The plasma frequency is Drude's, unscreened. All electrons are taken to have one mean free path λ, which isn't calculated. Correlations that make electrons heavier are left out."], "caution": "Some of these results are doubtful; see the notes after them.", "values": {"plasma_frequency_eV": 6.59, "rms_fermi_velocity_1e5_m_per_s": 9.75, "resistivity_times_mean_free_path_1e-16_ohm_m2": 12.0, "lowest_plasma_frequency_eV": 6.15, "highest_plasma_frequency_eV": 7.35, "resistivity_times_mean_free_path_along_best_axis_1e-16_ohm_m2": 10.0, "resistivity_times_mean_free_path_along_worst_axis_1e-16_ohm_m2": 13.7}, "structure": {"cell": {"a": 4.498, "b": 4.737, "c": 8.379, "alpha": 90.98, "beta": 79.75, "gamma": 64.49}, "sites": [["Ag", "2i", 0.0012, 0.6488, 0.7118], ["Ga", "2i", 0.3583, 0.3274, 0.9478], ["Ga", "2i", 0.3564, -0.0235, 0.6717], ["Al", "1a", 0, 0, 0], ["Al", "2i", 0.2833, 0.7006, 0.3896]], "relaxed_in": "r²SCAN", "starting_structure": "a calculated one from the Alexandria database"}, "ground_state": {"method": "r²SCAN", "program": "dft", "energy_above_hull_meV_per_atom": 125, "magnetic_order": "none"}, "notes_on_the_results": {"notes": ["The plasma frequency is 7.35 eV at 19° from the normal to the ac plane, 6.19 at 17° from c and 6.15 at 15° from a, with a root mean square of 6.59. On their own k-mesh, these sums have 0.31 states per eV and atom at the Fermi level.", "The resistivity times λ is 10.0 × 10⁻¹⁶ Ω m² at 18° from the normal to the ac plane, 12.8 at 27° from [101] and 13.7 at 6° from [11−1], with a harmonic mean of 12.0.", "A check of the slopes at some points suggests that the interpolation makes the plasma frequency about 4% too low."]}, "run_times": {"this_property": ["r²SCAN single point with band energies, 20 runs (9 atoms, 288 k-points): from 12 s (bands at 320 k-points) to 55 s (bands at 1,702 k-points) on 16 vCPUs (Intel Xeon), summing to 10 min.", "BoltzTraP2, band interpolation and Boltzmann transport, 3 runs (9 atoms, 6 bands): from 17 s (265 irreducible k-points) to 28 s (1,882 irreducible k-points) on 4 vCPUs (AMD EPYC), summing to 64 s.", "BoltzTraP2, band interpolation and Boltzmann transport, 2 runs (9 atoms, 6 bands): 65 s (5,462 irreducible k-points) and 11 min (15,319 irreducible k-points) on 32 vCPUs (AMD EPYC).", "Together these used 9.3 vCPU-hours."]}}